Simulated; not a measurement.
{"series": "on α-cristobalite SiO₂(101) with 4.9 single silanols per nm²: first MgCp₂ binds at O–H and loses Cp as CpH; then H₂O replaces the grafted group's Cp with OH, releasing CpH; and in this step M(NMe₂)₄ binds at the grafted group's O–H and loses NMe₂ as HNMe₂", "what_changes": "the central atom M", "about": "These values are gathered from the members' own records, and the series may have further members that aren't given here. A pair of members is compared in the methods that have both. The methods disagree on it if two put it in opposite orders, each by more than any stated margin, and it's otherwise too close to tell if one is within that margin. Signs are counted likewise. A percentage is null where the mean size is within the margin. Agreement between methods doesn't show that they're right.", "quantities": [{"quantity": "the largest rise on the whole way from the reactants to the products, any desorption included, in eV", "methods_and_checks": ["Plane-wave PAW DFT on slabs in VASP 6.6.1, with no zero-point terms. A learned potential proposed the structures, r²SCAN+rVV10 converged them, and any other method is a single point on those. This sort of step missed our check against measurements. Against 4 measured apparent activation energies, of silanes with silica's OH and of water with Al–CH₃, with zero-point terms added, r²SCAN+rVV10 was off by 0.27 eV on average (31% of their mean size), and too low in 2. On the same structures the error was 0.26 eV (30%) in HSE06-D3(BJ), 0.28 eV (33%) in rev-vdW-DF2, 0.48 eV (56%) in RPBE. Of 5 differences over 0.3 eV between those cases, r²SCAN+rVV10 had the right sign in 3, and was off by 0.45 eV (55%) on average. One reference was measured in supercritical CO₂, and one is our slope through two measured rates. No barrier of a metal precursor, or on a nitride, was checked. As a rough test of energies, one molecule's ligand exchanges in r²SCAN+rVV10 released this share of a whole cycle's measured heat, which includes the film's condensation: 72% for Al₂O₃. These checks, and any counts of repeated searches, are from calculations in our DFT code, another code. On our DFT code's structures for 81 cases, VASP's barriers and energies differed from that code's by a mean 0.016 eV in r²SCAN+rVV10 (1.4% of their mean size), by 0.009 eV or less in HSE06-D3(BJ) and RPBE (under 1%), and by 0.031 eV in rev-vdW-DF2 (3%). In the 38 quickest of 64 cases that were repeated whole, r²SCAN+rVV10's values differed by a median 0.013 eV (1%). But three of those searches ended with another path or site, and had values up to fourfold, or 1.5 eV, apart. RPBE has no dispersion term, so can put a state that dispersion binds, as it does a large adsorbed molecule, far too high. The methods' agreement is therefore also counted without it."], "agreement": {"margin": 0.03, "all methods but RPBE": {"on_each_pair's_order": {"agree": 1, "disagree": 0}}, "all methods": {"on_each_pair's_order": {"agree": 0, "disagree": 1}}, "HSE06-D3(BJ) against r²SCAN+rVV10": {"on_each_pair's_order": {"agree": 1, "disagree": 0}, "mean_difference": -0.09, "mean_absolute_difference_as_percent_of_the_mean_size": 7.6}, "rev-vdW-DF2 against r²SCAN+rVV10": {"on_each_pair's_order": {"agree": 1, "disagree": 0}, "mean_difference": -0.11, "mean_absolute_difference_as_percent_of_the_mean_size": 9.3}, "RPBE against r²SCAN+rVV10": {"on_each_pair's_order": {"agree": 0, "disagree": 1}, "mean_difference": -0.79, "mean_absolute_difference_as_percent_of_the_mean_size": 66.9}}}, {"quantity": "the saddle's energy from the gas, in eV"}, {"quantity": "the adsorption energy, in eV"}, {"quantity": "the reaction energy, in eV"}]}